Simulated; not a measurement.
{"formula": "K2Ce2CoO6", "space_group": "C2/m", "property": "magnetic ground state among collinear orders", "method": {"name": "r²SCAN+U (U = 1 eV on Ce and 2.3 eV on Co)", "program": "dft", "known_error": "On oxides and halides with a U in our tests, it told rightly whether a magnet has a net moment or is an antiferromagnet in 158 of 184, missed measured ordered moments by 0.3 μB on average, and gave an order to 10 of 11 that really have none."}, "notes": ["The moments are spins alone, and a site's is that within a sphere whose radius is about 0.4 of its atom's shortest bond.", "A label such as O1 counts that element's sites, in the structure's order.", "In our tests on oxides, the gap in r²SCAN with a U missed measured ones by 0.5 eV on average, and was about as often too wide as too narrow."], "caution": "Some of these results are doubtful; see the notes after them.", "values": {"magnetic_order": "ferromagnetic", "kind_of_order_is_decided_in_this_method": false, "net_moment_μB_per_formula_unit": 3.0, "magnetisation_T": 0.18, "site_moments_μB": {"Co": 2.56, "O1": 0.04, "O2": 0.04}, "list_of_orders": [{"order": "spins opposed in none of the Co–Co pairs at 5.84 Å, all at 6.01 Å and all at 6.44 Å", "energy_meV_per_magnetic_atom": -0.2}, {"order": "spins opposed in none of the Co–Co pairs at 5.84 Å, all at 6.01 Å and none at 6.44 Å", "energy_meV_per_magnetic_atom": -0.2}, {"order": "spins opposed in all of the Co–Co pairs at 5.84 Å, half at 6.01 Å and none at 6.44 Å", "energy_meV_per_magnetic_atom": -0.2}, {"order": "spins opposed in all of the Co–Co pairs at 5.84 Å, half at 6.01 Å and all at 6.44 Å", "energy_meV_per_magnetic_atom": -0.1}, {"order": "parallel spins", "energy_meV_per_magnetic_atom": 0}]}, "structure": {"cell": {"a": 5.837, "b": 10.515, "c": 6.442, "beta": 104.66}, "sites": [["K", "4g", 0, 0.1528, 0], ["Ce", "4h", 0, 0.3359, 0.5], ["Co", "2c", 0, 0, 0.5], ["O", "4i", 0.2555, 0, 0.3392], ["O", "8j", 0.22, 0.1786, 0.6813]], "relaxed_in": "r²SCAN+U (U = 1 eV on Ce and 2.3 eV on Co)", "starting_structure": "a calculated one from the Alexandria database"}, "ground_state": {"method": "r²SCAN+U", "program": "dft", "energy_above_hull_meV_per_atom": 113}, "notes_on_the_results": {"notes": ["By their coarse meshes of k-points, the list's energies can be several meV off.", "The lowest orders that were compared lie within 1 meV per magnetic atom of each other, so in this method the crystal would order only below about 10 K, if at all, unless other pairs of spins couple more strongly.", "The magnetic order is undecided, since the lowest states are too close to rank with confidence. One of them has opposed spins and no net moment, and the values are for another.", "No state is clearly lower than this one, of those found from seven collinear starts. The list's distances and energies, per Co, are from rougher runs with fewer k-points, on the structure relaxed from parallel spins. With the full k-points, and relaxed only where that promised a gain, the best other state lies 0.2 meV per Co lower. That is so slight that parallel spins are shown by convention. In the rougher runs, an opposed order at −0.1 meV per Co has a gap in r²SCAN+U that is 0.08 eV wider than parallel spins'. The list leaves out further states, from 0.0 up.", "The electrons with a U may settle in several states, and this is the lowest that a search found in this cell."]}}